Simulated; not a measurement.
{"formula": "Rb2SnBr6", "space_group": "Fm-3m", "property": "relaxed structure and ground state", "method": {"name": "rev-vdW-DF2", "program": "VASP 6.6.1", "in_general": "The crystal is relaxed with density functional theory in VASP, a plane-wave PAW code, using rev-vdW-DF2, a nonlocal van der Waals functional, with spin. DFT starts from a learned potential's guess (PET-MAD or PET-OMat) where that lies near the starting structure, and from the starting structure too where the guess goes far. A few collinear magnetic orders are tried wherever a moment survives, and the relaxation keeps the starting symmetry unless such an order lowers it. All this is at 0 K, for perfectly ordered crystals, without zero-point energy, spin–orbit coupling or a Hubbard U. VASP gives the energies, forces and stresses, and our own optimiser moves the atoms and the cell, with the stress corrected for the finite cutoff."}, "values": {"volume_Å3_per_atom": 33.46, "density_g_per_cm3": 4.24, "formation_energy_eV_per_atom": -1.239, "band_gap_eV": 0.95, "least_direct_gap_eV": 0.95, "magnetic_order": "none"}, "structure": {"cell": {"a": 10.64}, "sites": [["Rb", "8c", 0.25, 0.25, 0.25], ["Sn", "4a", 0, 0, 0], ["Br", "24e", 0.2479, 0, 0]], "relaxed_in": "rev-vdW-DF2", "starting_structure": "a calculated one from the Materials Project", "before_relaxation": {"space_group": "Fm-3m", "cell": {"a": 10.782}, "sites": [["Rb", "8c", 0.25, 0.25, 0.25], ["Sn", "4a", 0, 0, 0], ["Br", "24e", 0.2432, 0, 0]]}}, "notes_on_the_results": {"notes": ["Relaxed Rb₂SnBr₆: space group Fm-3m, 9 atoms in the primitive cell, 33.46 Å³ per atom, 4.24 g/cm³", "Neighbours: Rb has 12 Br at 3.76 Å [RbBr₁₂ cuboctahedron]. Sn has 6 Br at 2.64 Å [SnBr₆ octahedron]. Br has 1 Sn at 2.64 Å and 4 Rb at 3.76 Å.", "Formation energy: −1.239 eV per atom, from bcc Rb (space group Im-3m), grey Sn (space group Fd-3m) and solid Br₂ (space group Cmce).", "Magnetism: no moments survive from a start with parallel spins.", "Band gap (rev-vdW-DF2): 0.95 eV, direct, at Γ."]}, "run_times": {"this_calculation": ["VASP, rev-vdW-DF2 single point, 2 runs (9 atoms): 23 s (16 k-points, spin-polarised, light settings) and 43 s (4×4×4 k-mesh) on 16 vCPUs (AMD EPYC).", "The learned potential PET-OMat, finite-difference Hessian to precondition DFT's relaxation, 2 runs (9 atoms): 9 to 10 s each on 4 vCPUs (AMD EPYC).", "VASP, rev-vdW-DF2 relaxation, 2 runs (9 atoms): 2.0 min (16 k-points, 4 steps) and 2.6 min (3×3×3 k-mesh, 5 steps) on 16 vCPUs (Intel Xeon).", "VASP, rev-vdW-DF2 single point with band energies (9 atoms, 4×4×4 k-mesh, bands at 34 k-points): 81 s on 16 vCPUs (AMD EPYC).", "Together these used 1.9 vCPU-hours."]}}